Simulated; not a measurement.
{"formula": "ZnAlON", "space_group": "Pca2_1", "property": "Seebeck coefficient against doping and temperature", "of": {"carriers": "holes"}, "method": {"name": "Boltzmann equation at a constant relaxation time, on HSE06's bands with spin–orbit coupling, as our own script fitted them to its levels and r²SCAN's", "program": "The DFT code and BoltzTraP2 26.3.1", "known_error": "In our only tests with gaps over 1 eV in r²SCAN, on three oxides and TiCoSb, whose gaps reach 2.2 eV, it fell short of all 14 measured coefficients, typically by a third."}, "notes": ["BoltzTraP2 interpolated the bands from 194 k-points that symmetry leaves distinct, and misses further points near the edges by about 1 meV.", "Each mass is that of one parabolic band with as many holes and the same conductivity or Seebeck coefficient.", "While one sign of carrier conducts, the coefficient depends on how the relaxation time changes with energy, and not on its length. The second set of values has scattering in proportion to the density of states, which in doped crystals missed measurements by more, nearly always falling short, and sometimes had the wrong sign.", "Doping only moves the Fermi level in the static crystal's bands, which is crude at 10²¹ per cm³. Phonon drag and polarons are left out, and whether the crystal can be so doped or so heated isn't calculated.", "The remaining notes are on the crystal's structure and ground state.", "The gap in r²SCAN is typically 20 to 30% too narrow, by our tests."], "caution": "Some of these results are doubtful; see the notes after them.", "structure": {"cell": {"a": 5.38, "b": 7.073, "c": 5.049}, "sites": [["Zn", "4a", 0.1588, 0.0651, 0], ["Al", "4a", 0.0774, 0.6168, 0.1065], ["O", "4a", 0.1296, 0.5533, 0.7621], ["N", "4a", 0.0265, 0.1465, 0.6612]], "relaxed_in": "r²SCAN", "starting_structure": "a calculated one from the Open Quantum Materials Database"}, "values": {"net_doping_per_cm3": [1e+18, 1e+19, 1e+20, 1e+21], "seebeck_coefficient_microvolt_per_K": {"300 K": [684, 486, 290, 108], "600 K": [754, 555, 357, 162], "900 K": [788, 590, 391, 193]}, "seebeck_coefficient_with_scattering_by_density_of_states_microvolt_per_K": {"300 K": [636, 439, 253, 97], "600 K": [731, 533, 336, 147], "900 K": [770, 572, 374, 178]}, "seebeck_coefficient_by_axis_microvolt_per_K": {"a": {"300 K": [684, 486, 291, 108], "600 K": [753, 554, 356, 160], "900 K": [783, 585, 386, 187]}, "b": {"300 K": [596, 398, 204, 56], "600 K": [698, 500, 305, 147], "900 K": [787, 589, 394, 226]}, "c": {"300 K": [688, 490, 294, 108], "600 K": [756, 558, 359, 164], "900 K": [793, 594, 396, 199]}}, "conductivity_over_relaxation_time_1e18_per_ohm_m_s": {"300 K": [0.014, 0.14, 1.4, 14], "600 K": [0.014, 0.14, 1.4, 14], "900 K": [0.013, 0.13, 1.3, 13]}, "conductivity_over_relaxation_time_by_axis_1e18_per_ohm_m_s": {"a": {"300 K": [0.021, 0.21, 2.0, 21], "600 K": [0.021, 0.21, 2.1, 21], "900 K": [0.02, 0.2, 2.0, 20]}, "b": {"300 K": [0.00098, 0.0097, 0.085, 0.38], "600 K": [0.00053, 0.0053, 0.05, 0.37], "900 K": [0.00045, 0.0045, 0.044, 0.4]}, "c": {"300 K": [0.019, 0.19, 1.9, 20], "600 K": [0.02, 0.2, 2.0, 20], "900 K": [0.02, 0.2, 2.0, 20]}}, "fermi_level_below_the_valence_band_top_eV": {"300 K": [-0.14, -0.08, -0.01, 0.08], "600 K": [-0.33, -0.21, -0.09, 0.06], "900 K": [-0.54, -0.36, -0.18, 0.03]}, "conductivity_mass_in_electron_masses": {"300 K": [2.1, 2.1, 2.1, 2.0], "600 K": [2.1, 2.1, 2.1, 2.1], "900 K": [2.1, 2.1, 2.1, 2.1]}, "seebeck_mass_in_electron_masses": {"300 K": [4.4, 4.4, 4.4, 3.9], "600 K": [3.8, 3.8, 3.7, 3.4], "900 K": [3.3, 3.3, 3.2, 3.0]}, "highest_power_factor_over_relaxation_time_1e10_W_per_m_K2_s": {"300 K": 18, "600 K": 36, "900 K": 49}, "doping_at_that_power_factor_per_cm3": {"300 K": 6e+20, "600 K": 9e+20, "900 K": 1e+21}, "seebeck_coefficient_at_that_power_factor_microvolt_per_K": {"300 K": 152, "600 K": 168, "900 K": 193}, "gap_of_these_bands_eV": 2.71}, "ground_state": {"method": "r²SCAN", "program": "dft", "energy_above_hull_meV_per_atom": 65, "magnetic_order": "none"}, "notes_on_the_results": {"notes": ["The bands are r²SCAN's, corrected by a fit to HSE06's own levels at 41 k-points. Near the edges the fit misses a point that is left out of it by about 4 meV, on average.", "The bands have a gap of 2.71 eV, against a gap of 1.82 eV in r²SCAN with spin–orbit coupling.", "Within 0.3 eV of their top, the valence bands have maxima at a point near k = (0.06, 0, 0) (2 valleys, in one spin–orbit branch), at the zone-boundary point k = (0, 0.5, 0) (one valley, in one spin–orbit branch, 0.01 eV lower), at Γ (one valley, in one spin–orbit branch, 0.01 eV lower) and at Γ (one valley, 0.05 eV lower). Here k is in the reciprocal axes of the conventional cell. Valleys with a barrier of under 15 meV between them count as one. Where the coupling parts the spins, a valley that is named for a point may lie beside it.", "The values without an axis are for grains of all orientations side by side. It can conduct under 5% as well along b as it does at best, so the coefficient there is of little use.", "The highest power factor is sought among the dopings of 10¹⁷ to 10²¹ per cm³ that give the coefficient the carriers' own sign, and leave the Fermi level within 0.5 eV of the gap. At 900 K it is still rising at one of those limits.", "The remaining notes are on the crystal's structure and ground state.", "The crystal lies 65 meV per atom above another structure of this formula, one from OQMD in space group Pmc2_1."]}, "run_times": {"this_property": ["r²SCAN+SOC single point with band energies, 5 runs (16 atoms, 54 k-points): from 14 s (bands at 47 k-points) to 52 s (bands at 107 k-points) on 16 vCPUs, summing to 2.2 min.", "Gaussian-process model of a hybrid's correction to the bands, 3 runs: 1 to 2 s each on 4 vCPUs (AMD EPYC), summing to 5 s.", "HSE06+SOC single point with band energies, 2 runs (16 atoms, 24 k-points, light settings): 3.0 min (bands at 13 k-points) and 3.2 min (bands at 18 k-points) on 16 vCPUs (Intel Xeon).", "BoltzTraP2, band interpolation and Boltzmann transport (16 atoms, 10 bands, 194 irreducible k-points): 6 s on 4 vCPUs (AMD EPYC).", "BoltzTraP2, band interpolation and search for valleys (16 atoms, 10 bands, 194 irreducible k-points): 3 s on 4 vCPUs (AMD EPYC).", "Together these used 2.3 vCPU-hours."]}}